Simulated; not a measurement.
{"formula": "Ca2CuO3", "space_group": "Immm", "property": "the elastic constants, and the bulk, shear and Young's moduli", "method": {"name": "small strains, starting from the crystal as relaxed in rev-vdW-DF2", "program": "VASP 6.6.1", "run_in": "rev-vdW-DF2", "as_run": ["VASP strained the relaxed crystal, in rev-vdW-DF2."], "by_quantity": ["bulk modulus: rev-vdW-DF2, Hill's mean"], "in_general": "The cell is strained slightly along each independent direction, its atoms are relaxed, and the elastic constants are read from the stresses, in the ground state's own method and magnetic order. The moduli are Hill's means for a dense polycrystal at 0 K. They say how a perfect crystal gives at first, and nothing of when it yields or breaks. Our DFT code, VASP or ABINIT gives the forces and stresses, and our own scripts fit the constants to them. Outside our DFT code they also relax the atoms, and they correct VASP's stress for its cutoff."}, "notes": ["VASP strained the relaxed crystal, in rev-vdW-DF2."], "values": {"bulk_modulus_in_GPa": 119, "shear_modulus_in_GPa": 67, "Young's_modulus_in_GPa": 169}, "structure": {"cell": {"a": 3.243, "b": 3.802, "c": 12.11}, "sites": [["Ca", "4i", 0, 0, 0.3508], ["Cu", "2a", 0, 0, 0], ["O", "2d", 0.5, 0, 0.5], ["O", "4i", 0, 0, 0.1609]], "relaxed_in": "rev-vdW-DF2", "starting_structure": "a measured one from the Crystallography Open Database"}, "notes_on_the_results": {"notes": ["Elastic constants in GPa (atoms relaxed under strains of about 1%, x along a and y in the plane of a and b, averaged over magnetic domains): C₁₁ = 184, C₁₂ = 34.6, C₁₃ = 47.8, C₂₂ = 262, C₂₃ = 117, C₃₃ = 268, C₄₄ = 104, C₅₅ = 46.0, C₆₆ = 39.3.", "A polycrystal, by Hill's mean: bulk modulus 119 GPa, shear modulus 66.7 GPa, Young's modulus 169 GPa, Poisson's ratio 0.26."]}, "run_times": {"this_calculation": ["The learned potential PET-OMat, finite-difference Hessian to precondition DFT's relaxation, 9 runs (12 atoms): 8 to 10 s each on 4 vCPUs (AMD EPYC), summing to 83 s.", "VASP, rev-vdW-DF2 relaxation in a fixed cell for the elastic constants, 9 runs (12 atoms, 12×12×12 k-mesh, spin-polarised): from 52 min to 3.5 h (both of those: 2 steps) on 16 vCPUs, summing to 17 h.", "Together these used 276 vCPU-hours."]}}